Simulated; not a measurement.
{"material": "amorphous SiO₂/largely crystalline HfO₂ with an oxide layer of 75% Sc and 25% Ti", "family": "dipole layers between amorphous silica and largely crystalline hafnia", "design": {"dopant": "Ti", "codopant": "Sc", "share": 75}, "added_cations_1e14_per_cm2": {"Sc": 5.44, "Ti": 1.81}, "method": "Learned potentials made this structure. NEP89 quenched the two films, and PET-MAD relaxed them, and then, with every mass set to 25 u, melted the middle of the stack at 5000 K, held it at 3200 K for 4.5 ps, cooled it to 1400 K in 9 ps and then to 100 K, and relaxed it. r²SCAN at 500 eV (PAW, Γ point, dipole correction) then relaxed it for up to 12 steps, towards 0.12 eV/Å. Atoms tagged 0 stayed where the potentials put them, and those tagged 2 moved as one body. The undoped stacks' and crystalline oxides' values were calculated beforehand in the DFT code, with the same PAW files. A threshold shift is the vacuum step of a blank, which is the same stack with a layer of HfO₂, less this stack's.", "check_against_measurements": "This method missed its check: for six elements, differences between mean shifts were 0.32 V off, where 0.25 was allowed and predicting no change gives 0.44. That supports a large change's direction, and not its size. The other quantities are unchecked. Measured with Sc alone, in other stacks: −0.05 V for a whole film of its oxide, with fixed charge taken out (Adachi et al., ECS Transactions 11(4), 157, 2007). Measured with Ti alone, in other stacks: about +0.25 V for 1 nm of its oxide (Maeng et al., Applied Physics Letters 96, 082905, 2010).", "limits": "There is no silicon channel, gate metal or fixed charge, and the layer was put at the interface by hand. The potentials have no explicit long-range electrostatics. PET-MAD's energies favour large dipoles more than r²SCAN's do, so it probably exaggerates differences between layers. The slab's free faces can set its gap. The melt's height is fixed by an assumed volume for each oxide, which the added thickness mostly repeats.", "note": "This is one small glass. Its step scatters from glass to glass by 0.6 to 1.2 V, depending on the layer, so only the mean of many is a prediction. A state's shares are as the DFT code divides it among the atoms, and another division would give other shares.", "zero_of_the_shifts": "The blank only adds HfO₂ to HfO₂, which should shift nothing, yet its vacuum step lies 0.26 ± 0.05 V from that of the stack with no layer, for an unknown cause. So the zero of these shifts is unsure by about that much, and those from the blank were mostly more negative than the measured ones. This layer's mean shift is negative from the blank and positive from the stack with no layer, so the calculation doesn't show which way it moves a threshold.", "threshold_shift_of_all_cells_V": {"mean": -0.134, "standard_error": 0.06, "cells": 128, "mean_from_the_stack_with_no_layer": 0.131}, "r2SCAN": {"vacuum_step_hafnia_less_silica_eV": -1.95, "slab_gap_eV": 3.401, "highest_filled_state_shares": {"Si": 0.01, "O": 0.95, "Hf": 0.03, "Ti": 0.0, "Sc": 0.01}, "lowest_empty_state_shares": {"Si": 0.0, "O": 0.22, "Hf": 0.05, "Ti": 0.69, "Sc": 0.04}, "threshold_shift_V": 0.033, "largest_force_left_eV_per_angstrom": 0.108, "dopants": {"Sc": {"effective_coordination_number": 5.13, "oxygen_bond_angstrom": 2.111, "share_of_its_oxygens_on_Si": 0.29, "share_of_its_oxygens_on_Hf": 0.67}, "Ti": {"effective_coordination_number": 3.98, "oxygen_bond_angstrom": 1.837, "share_of_its_oxygens_on_Si": 0.25, "share_of_its_oxygens_on_Hf": 0.62}}, "Si_O_Si_bridges": 41, "oxygens_on_one_Si": 14, "O_O_bonds": 0}, "structure_from_the_learned_potentials": {"cell_angstrom": [10.5, 10.5, 28.0], "elements": "Si Si O O Si O Si O O O O O Si O O O Si O O O O Si O O Si O O O O O Si O O O O O O Si O O Si O O O Si O O O O O O Si O Si O O O Si O Si Si O Si Si Si Si Si O Si O Si O O O O Hf O Hf O O Hf O O Hf Hf Hf O Hf Hf O Hf O O O O O O O O Hf Hf O O O Hf Hf O Hf O O O O O Hf O O Hf Hf O O O Hf O O O O O Hf O O O Hf Hf O O O O Hf Hf Hf O O O O Ti Sc O Sc Sc O Sc O O O O O O Sc Sc O O O O O Ti", "tags": "111011001010100101001111001110011000111011100111001000000111101000000110222122221111121121111222212122212212221121122211112111211122212211212121111111111111111111111", "positions_angstrom": [[9.572, 6.905, 11.167], [0.64, 4.266, 11.109], [9.567, 7.622, 9.706], [8.092, 8.083, 7.474], [0.164, 2.677, 8.783], [9.857, 8.01, 12.256], [3.524, 4.917, 7.499], [3.116, 3.634, 6.555], [3.247, 0.21, 10.592], [4.098, 6.416, 5.008], [4.57, 2.866, 10.792], [0.769, 2.7, 5.578], [2.594, 10.398, 12.064], [2.774, 8.664, 5.978], [2.64, 6.227, 7.141], [7.162, 2.008, 9.773], [5.498, 5.743, 5.64], [0.276, 4.082, 9.551], [1.29, 6.825, 5.052], [4.812, 10.078, 5.572], [3.451, 7.422, 10.345], [3.696, 4.232, 10.666], [2.22, 4.047, 11.318], [5.315, 9.422, 9.82], [6.309, 0.128, 5.766], [5.06, 5.32, 7.146], [5.076, 8.007, 12.081], [4.376, 5.256, 11.747], [3.498, 4.612, 9.094], [6.863, 2.955, 7.209], [2.055, 2.389, 6.535], [5.015, 1.486, 8.816], [3.716, 0.322, 13.218], [10.346, 6.828, 7.393], [1.585, 2.335, 8.093], [8.13, 5.674, 8.487], [1.24, 0.824, 12.081], [8.535, 10.454, 13.498], [6.443, 2.887, 12.414], [6.619, 6.899, 5.584], [10.372, 1.514, 11.542], [10.288, 1.533, 9.888], [5.301, 8.656, 14.991], [3.594, 10.123, 8.007], [2.75, 7.057, 5.747], [6.512, 4.392, 10.142], [6.1, 6.964, 9.758], [7.514, 9.227, 13.058], [6.418, 1.572, 5.007], [9.166, 7.465, 5.152], [9.082, 0.79, 12.198], [3.431, 10.082, 6.4], [10.021, 4.987, 5.641], [7.791, 7.989, 5.866], [2.642, 0.963, 6.037], [6.151, 4.342, 5.032], [6.517, 0.387, 7.351], [4.962, 7.938, 10.393], [0.236, 5.789, 11.392], [4.299, 0.118, 9.349], [6.225, 2.952, 10.803], [9.66, 3.036, 7.562], [7.2, 5.788, 9.87], [9.029, 7.041, 8.313], [10.364, 6.546, 5.782], [6.956, 3.012, 5.576], [6.589, 1.735, 8.236], [8.534, 3.008, 5.18], [9.867, 3.431, 5.987], [10.384, 3.106, 11.966], [0.732, 7.574, 18.322], [7.341, 9.453, 5.313], [6.13, 7.584, 22.987], [8.523, 9.332, 20.98], [3.323, 0.583, 22.935], [2.515, 6.269, 15.392], [5.801, 2.333, 21.176], [9.94, 0.579, 21.465], [6.13, 0.584, 22.987], [3.273, 9.334, 20.978], [7.964, 5.826, 15.418], [9.972, 2.404, 17.303], [1.859, 0.874, 18.598], [3.296, 2.356, 18.919], [0.34, 4.204, 17.51], [7.274, 9.332, 22.565], [0.924, 9.078, 17.736], [8.289, 2.334, 18.827], [4.688, 7.583, 21.46], [3.972, 6.142, 17.091], [2.864, 9.58, 18.915], [7.057, 2.264, 17.166], [9.497, 7.003, 14.942], [5.801, 5.832, 21.175], [3.272, 2.334, 20.978], [0.881, 0.58, 22.991], [3.272, 5.836, 20.978], [4.064, 2.873, 17.081], [8.571, 4.084, 22.939], [8.176, 5.838, 18.823], [2.026, 5.83, 22.565], [6.13, 4.084, 22.989], [0.551, 9.332, 21.177], [7.177, 7.613, 19.042], [7.275, 5.832, 22.566], [2.026, 2.331, 22.565], [7.129, 4.134, 18.841], [7.275, 2.332, 22.566], [0.88, 4.081, 22.993], [3.321, 4.083, 22.934], [4.491, 7.453, 19.336], [1.982, 7.572, 19.359], [8.522, 2.334, 20.981], [5.481, 7.743, 17.627], [6.481, 9.434, 17.455], [3.322, 7.583, 22.936], [9.938, 7.581, 21.466], [4.689, 4.084, 21.461], [4.255, 0.59, 19.349], [1.824, 4.086, 15.882], [9.704, 4.163, 19.304], [3.114, 5.766, 18.879], [0.55, 5.831, 21.179], [9.147, 5.231, 17.036], [1.926, 4.003, 18.753], [9.807, 7.404, 19.086], [0.55, 2.331, 21.18], [0.329, 8.14, 13.966], [4.412, 4.153, 19.322], [3.824, 9.102, 17.288], [0.882, 7.581, 22.99], [2.027, 9.33, 22.564], [9.938, 4.08, 21.466], [6.786, 6.221, 16.998], [8.571, 7.583, 22.94], [8.572, 0.582, 22.938], [4.95, 0.863, 15.504], [8.016, 9.586, 18.864], [4.69, 0.584, 21.462], [0.185, 0.503, 17.366], [5.801, 9.334, 21.175], [9.754, 0.566, 19.269], [8.522, 5.835, 20.98], [4.138, 3.114, 14.197], [6.184, 8.106, 13.531], [3.561, 9.819, 15.325], [2.088, 8.258, 15.304], [5.351, 1.518, 13.657], [5.385, 4.741, 13.561], [9.825, 9.908, 14.324], [5.941, 3.904, 17.138], [8.141, 6.115, 11.174], [6.634, 4.237, 15.231], [6.828, 6.411, 13.82], [1.534, 6.403, 13.654], [2.055, 1.058, 15.865], [7.438, 0.856, 14.346], [3.096, 6.954, 12.293], [6.836, 0.513, 16.255], [2.156, 8.884, 12.528], [1.188, 6.273, 17.404], [7.168, 0.75, 19.322], [8.836, 10.27, 17.073], [4.072, 6.134, 14.207], [3.005, 2.61, 15.59]]}, "structure_after_r2SCAN": {"cell_angstrom": [10.5, 10.5, 28.0], "elements": "Si Si O O Si O Si O O O O O Si O O O Si O O O O Si O O Si O O O O O Si O O O O O O Si O O Si O O O Si O O O O O O Si O Si O O O Si O Si Si O Si Si Si Si Si O Si O Si O O O O Hf O Hf O O Hf O O Hf Hf Hf O Hf Hf O Hf O O O O O O O O Hf Hf O O O Hf Hf O Hf O O O O O Hf O O Hf Hf O O O Hf O O O O O Hf O O O Hf Hf O O O O Hf Hf Hf O O O O Ti Sc O Sc Sc O Sc O O O O O O Sc Sc O O O O O Ti", "tags": "111011001010100101001111001110011000111011100111001000000111101000000110222122221111121121111222212122212212221121122211112111211122212211212121111111111111111111111", "positions_angstrom": [[9.603, 6.97, 11.162], [0.711, 4.391, 11.072], [9.561, 7.645, 9.69], [8.092, 8.083, 7.474], [0.195, 2.771, 8.765], [9.872, 8.15, 12.176], [3.524, 4.917, 7.499], [3.116, 3.634, 6.555], [3.282, 0.413, 10.51], [4.098, 6.416, 5.008], [4.641, 2.934, 10.88], [0.769, 2.7, 5.578], [2.66, 10.646, 11.982], [2.774, 8.664, 5.978], [2.64, 6.227, 7.141], [7.157, 2.068, 9.761], [5.498, 5.743, 5.64], [0.363, 4.193, 9.507], [1.29, 6.825, 5.052], [4.812, 10.078, 5.572], [3.615, 7.638, 10.201], [3.75, 4.303, 10.672], [2.276, 4.12, 11.335], [5.434, 9.657, 9.766], [6.309, 0.128, 5.766], [5.06, 5.32, 7.146], [5.168, 8.279, 11.994], [4.424, 5.425, 11.654], [3.508, 4.608, 9.095], [6.863, 2.955, 7.209], [2.055, 2.389, 6.535], [4.989, 1.625, 8.73], [3.796, 0.581, 13.126], [10.346, 6.828, 7.393], [1.585, 2.335, 8.093], [8.13, 5.674, 8.487], [1.297, 1.048, 12.054], [8.595, 10.753, 13.432], [6.642, 3.184, 12.325], [6.619, 6.899, 5.584], [10.413, 1.69, 11.499], [10.308, 1.656, 9.87], [5.464, 8.966, 15.104], [3.594, 10.123, 8.007], [2.75, 7.057, 5.747], [6.42, 4.519, 10.008], [6.271, 7.162, 9.774], [7.493, 9.574, 13.078], [6.418, 1.572, 5.007], [9.166, 7.465, 5.152], [9.102, 0.962, 12.063], [3.431, 10.082, 6.4], [10.021, 4.987, 5.641], [7.791, 7.989, 5.866], [2.642, 0.963, 6.037], [6.151, 4.342, 5.032], [6.517, 0.387, 7.351], [5.116, 8.163, 10.316], [0.321, 5.91, 11.396], [4.316, 0.25, 9.278], [6.292, 3.1, 10.745], [9.66, 3.036, 7.562], [7.234, 5.868, 9.859], [9.029, 7.041, 8.313], [10.364, 6.546, 5.782], [6.956, 3.012, 5.576], [6.589, 1.735, 8.236], [8.534, 3.008, 5.18], [9.867, 3.431, 5.987], [10.402, 3.275, 11.933], [1.144, 8.323, 18.134], [7.341, 9.453, 5.313], [6.607, 8.351, 22.785], [9.0, 10.1, 20.778], [3.8, 1.35, 22.733], [2.839, 6.831, 15.254], [6.278, 3.101, 20.974], [10.416, 1.347, 21.263], [6.607, 1.351, 22.785], [3.75, 10.102, 20.776], [8.215, 6.284, 15.29], [10.335, 3.154, 17.141], [2.228, 1.661, 18.422], [3.657, 3.107, 18.738], [0.714, 4.933, 17.38], [7.751, 10.1, 22.363], [1.282, 9.834, 17.56], [8.67, 3.08, 18.651], [5.165, 8.351, 21.258], [4.339, 6.778, 16.89], [3.22, 10.373, 18.77], [7.349, 3.033, 17.085], [9.738, 7.424, 14.804], [6.278, 6.6, 20.973], [3.749, 3.102, 20.776], [1.358, 1.347, 22.789], [3.749, 6.604, 20.776], [4.387, 3.498, 16.873], [9.048, 4.852, 22.737], [8.577, 6.583, 18.656], [2.503, 6.598, 22.363], [6.607, 4.852, 22.787], [1.028, 10.099, 20.975], [7.619, 8.366, 18.777], [7.752, 6.6, 22.364], [2.503, 3.098, 22.363], [7.547, 4.88, 18.773], [7.752, 3.1, 22.364], [1.357, 4.849, 22.791], [3.798, 4.85, 22.732], [4.946, 8.144, 19.116], [2.396, 8.338, 19.171], [8.999, 3.102, 20.779], [5.851, 8.477, 17.35], [6.8, 10.205, 17.311], [3.799, 8.351, 22.734], [10.415, 8.348, 21.264], [5.166, 4.852, 21.259], [4.645, 1.35, 19.149], [2.168, 4.725, 15.752], [10.15, 4.919, 19.148], [3.522, 6.537, 18.7], [1.027, 6.598, 20.977], [9.485, 5.877, 16.897], [2.341, 4.766, 18.598], [10.242, 8.13, 18.921], [1.027, 3.099, 20.978], [0.509, 8.52, 13.754], [4.861, 4.893, 19.074], [4.108, 9.788, 17.169], [1.359, 8.348, 22.788], [2.504, 10.097, 22.362], [10.415, 4.848, 21.264], [7.105, 6.831, 16.856], [9.048, 8.351, 22.738], [9.048, 1.349, 22.736], [5.157, 1.351, 15.324], [8.397, 10.345, 18.679], [5.167, 1.352, 21.26], [0.548, 1.252, 17.177], [6.278, 10.101, 20.973], [10.165, 1.304, 19.093], [8.999, 6.602, 20.778], [4.334, 3.543, 13.99], [6.195, 8.416, 13.524], [3.737, 10.33, 15.229], [2.328, 8.784, 15.112], [5.452, 1.864, 13.456], [5.638, 5.142, 13.434], [9.923, 10.21, 14.182], [6.193, 4.672, 17.161], [8.212, 6.081, 11.167], [6.78, 4.78, 15.149], [7.066, 6.838, 13.674], [1.756, 6.782, 13.582], [2.26, 1.672, 15.716], [7.616, 1.297, 14.228], [3.238, 7.194, 12.132], [7.086, 1.292, 16.155], [2.217, 9.122, 12.34], [1.565, 6.997, 17.24], [7.573, 1.498, 19.202], [9.157, 11.1, 16.9], [4.351, 6.624, 13.994], [3.269, 3.204, 15.437]]}, "run_times": ["melt and quench of 2 cells with the learned potential PET-MAD, 64 runs (165 atoms): 2,443 to 5,454 s each on 4 vCPUs (AMD EPYC, Intel Xeon).", "r²SCAN relaxation, 128 runs (165 atoms): 82 to 1,142 s each on 16 vCPUs (AMD EPYC, Intel Xeon).", "HSE06 single point, 4 runs (165 atoms): 401 to 666 s each on 16 vCPUs (AMD EPYC)."]}